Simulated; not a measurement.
{"formula": "SrAu", "space_group": "Cmcm", "property": "optical response and colour of a metal", "method": {"name": "r²SCAN", "program": "dft", "known_error": "In our tests on 21 metals, its reflectance near 633 nm missed the measured one by 4 percentage points in the median, but by 19 to 28 in copper, TiN and AuAl₂, and in an earlier test by 38 in VN."}, "notes": ["The spectrum is that of independent particles, without local fields or spin–orbit coupling. The free electrons' damping isn't calculated, but taken as 0.1 eV. The transitions between bands are smeared by 0.1 eV, and their lifetimes, which would smooth peaks and dips, are left out.", "A reflectance is a flat surface's at normal incidence, and the colour is that of its mirror reflection in daylight. They and ε are means over polarisations. The film is free-standing and has that mean ε, and the sunlight is AM1.5G. The sphere is far smaller than the wavelength, and a value for a range is a mean over photon energy. The dip is the lowest clear local minimum from 390 to 750 nm, and its place is only rough.", "r²SCAN puts the filled d bands of Au too high, so any transitions from them begin too low, in a true metal by some tenths of an eV.", "The lowest plasmon is taken as the first energy at which ε₁ rises through zero with an ε₂ under 2, or under 5 if that zero is sharp. The strongest peak of energy loss can lie far higher."], "structure": {"cell": {"a": 4.309, "b": 11.587, "c": 4.721}, "sites": [["Sr", "4c", 0, 0.1385, 0.25], ["Au", "4c", 0, 0.4229, 0.25]], "relaxed_in": "r²SCAN", "starting_structure": "a calculated one from the Alexandria database"}, "values": {"unscreened_plasma_energy_of_free_electrons_eV": 4.45, "least_unscreened_plasma_energy_over_polarisations_eV": 3.75, "polarisation_of_plasmon_and_onset": "along c", "lowest_plasmon_eV": 2.34, "interband_onset_eV": null, "width_of_clear_window_above_plasmon_eV": 0.0, "reflectance_percent": {"450 nm": 33, "550 nm": 44, "633 nm": 57, "650 nm": 59}, "permittivity_at_633_nm": {"ε1": -4.8, "ε2": 6.1}, "dip_in_reflectance": {"wavelength_nm": 500, "reflectance_percent": 31}, "interband_ε2": {"0.5 eV": 14, "0.75 eV": 30, "1 eV": 30, "1.25 eV": 16, "1.5 eV": 12, "2 eV": 5.6, "3 eV": 6.8, "5 eV": 4.6}, "plasmonic_quality_−ε1/ε2_at_633_nm": 0.79, "colour_CIELAB": {"L*": 72, "a*": 10, "b*": 13, "C*": 17}, "sunlight_absorbed_by_an_opaque_piece_percent": 43, "daylight_through_a_10_nm_film_percent": 57, "width_of_hyperbolic_range_eV": 0.0, "absorption_of_a_small_sphere_in_water_um2_per_um3": {"400 to 700 nm": 35, "700 to 1350 nm": 8.5}, "mean_interband_ε2_from_800_to_2500_nm": 22}, "ground_state": {"method": "r²SCAN", "program": "dft", "energy_above_hull_meV_per_atom": 0, "magnetic_order": "none"}, "notes_on_the_results": {"notes": ["The free electrons' plasma energy is 4.45 eV (4.1 along a, 3.8 along b and 5.4 along c). The plasmon is given for light polarised along c, where the crystal conducts best. With the transitions between bands, the lowest plasmon lies at 2.34 eV, where that polarisation's ε₁ rises through zero and ε₂, with the free electrons' part, is 3.1. With such a loss a zero counts only if its width is under a fifth of its energy, and this one's width is 0.32 eV. By axis, the lowest plasmons are: none under 8 eV (a zero at 3.10 eV is too damped) along a, 7.96 eV (a zero at 0.59 eV is too damped) along b and 2.34 eV along c.", "Up to 8 eV, the mean ε₂ of the transitions between bands has local peaks of 34 at 0.9 eV, 6.8 at 3.1 eV and 4.7 at 5.1 eV. For light polarised along c, the ε₂ of the transitions between bands is already over 1 at 0.3 eV, the lowest energy that is looked at, so no onset is given. It is over 1 at the plasmon, so no clear window, in which it would stay under 1, opens there.", "At 633 nm, by axis, ε is −2.5 + 7.1i along a, −5.1 + 6.2i along b and −6.8 + 5.0i along c. Depending on the polarisation, it reflects 46% along a, 58% along b and 68% along c, a contrast of 22 points.", "Between 0.5 and 5 eV, a small sphere of it in water absorbs with its most prominent peak at 2.19 eV, where its cross-section for each volume is 45 μm² per μm³ and ε is −2.8 + 3.2i for the polarisation that absorbs most. By 5 eV that cross-section has risen further, to 64. The sphere's plasmon needs ε₁ near −3.5 and a small ε₂.", "From 3.69 eV to 6.09 eV, ε₁ is negative for one polarisation and positive for another, and that is the widest of several such stretches. But to count as hyperbolic it has to be larger in size than ε₂ in both, and no such range is 0.05 eV wide. Within that stretch it comes nearest at 3.88 eV, where ε is 1.2 + 1.8i along a, −2.3 + 5.0i along b and −1.7 + 5.2i along c."]}, "run_times": {"this_property": ["r²SCAN single point with independent-particle optics (4 atoms, 480 k-points, 120-point k-mesh for the optics, 73 bands, k·p interpolation between the k-points): 37 s on 4 vCPUs (AMD EPYC)."]}}